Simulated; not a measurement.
{"formula": "Mg2Mn3CrS8", "space_group": "C2/m", "property": "orbital make-up of the electronic states", "method": {"name": "r²SCAN, with Löwdin's projections of the states", "program": "our DFT code", "known_error": "In our tests on 61 crystals, our DFT code and VASP agreed within 0.05 eV on a centre and 1 point on a share nine times in ten, but another choice of orbitals often changes a share by 10 to 60% of itself, and typically moves a centre by 0.1 eV, or by 0.3 for an early metal's d and 0.7 for a metal's p."}, "notes": ["Our DFT code projects the states on free atoms' orbitals, made orthogonal by Löwdin's method, and our own script averages over energy, so counts and shares are approximate.", "A shell's centre is the mean energy of the middle 80% of its filled states, over all its element's atoms, and its marks are the means around their 10% and 90% points. Its count includes its share of the bonds, so a formally empty shell has one too.", "Energies are from the Fermi level, and states are counted down to −12 eV, or −17 for Cr 3d and S 3p. A shell may have gaps between its marks, so its centre is a mean and needn't be a level. Weight in a distant band can pull a mark far out, and the centre too.", "Densities of states are of both spins, and are converged to about 5%, except beside narrow peaks and in dips. Those at the Fermi level are averaged over about 0.1 eV, so beside a steep edge they take in its tail.", "The rest of the states lies in shells that aren't named, such as most elements' outer s, or in no orbital, as between the atoms. Most metals' empty p shells aren't projected on, so their neighbours' counts and shares take in part of that weight.", "The remaining notes are on the crystal's structure and ground state.", "Without a U, r²SCAN can turn an insulating sulfide or selenide with moments into a metal, as r²SCAN did GaV₄S₈ in our tests, though most such metals had no gap in HSE06 either.", "r²SCAN can give a metal moments that are too large, or that the real one lacks, and can choose the wrong order."], "caution": "The crystal's structure or ground state is in some doubt; see the notes after the results.", "structure": {"cell": {"a": 12.225, "b": 7.404, "c": 7.426, "beta": 127.06}, "sites": [["Mg", "4i", 0.3752, 0, 0.1251], ["Mn", "2a", 0, 0, 0], ["Mn", "4f", 0.25, 0.25, 0.5], ["Cr", "2c", 0, 0, 0.5], ["S", "4i", 0.2388, 0, 0.2609], ["S", "4i", 0.2463, 0, 0.7179], ["S", "8j", 0.0078, 0.2217, 0.2663]], "relaxed_in": "r²SCAN", "starting_structure": "a calculated one from the Materials Project"}, "values": {"filled_shells": {"Mn 3d": {"electrons_per_atom": 5.2, "centre_eV": -3.5, "lower_mark_eV": -4.9, "upper_mark_eV": -1.6}, "Cr 3d": {"electrons_per_atom": 4.7, "centre_eV": -2.66, "lower_mark_eV": -5.8, "upper_mark_eV": -1.3}, "S 3p": {"electrons_per_atom": 5.0, "centre_eV": -3.37, "lower_mark_eV": -5.3, "upper_mark_eV": -1.4}}, "states_at_the_fermi_level_per_eV_per_atom": 0.19, "mean_states_per_eV_per_atom_in_ranges_from_the_fermi_level": {"−1.5 to 0 eV": 0.32, "−0.3 to 0 eV": 0.24, "0 to 0.3 eV": 0.19, "0 to 1.5 eV": 0.21}, "shares_at_the_fermi_level_percent": {"S 3p": 58, "Mn 3d": 34, "Cr 3d": 2, "the rest": 5}, "states_at_the_fermi_level_per_eV_per_atom_of_its_element": {"Mn 3d": 0.31, "Cr 3d": 0.061, "S 3p": 0.2}}, "ground_state": {"method": "r²SCAN", "program": "our DFT code", "energy_above_hull_meV_per_atom": 56, "magnetic_order": "ferrimagnetic", "kind_of_order_is_decided_in_this_method": false}, "notes_on_the_results": {"notes": ["Within 1.5 eV of the Fermi level the density of states, per eV and atom and averaged over about 0.1 eV, is highest (0.65) at −1.25 eV. Within 1.5 eV of the Fermi level it is lowest (0.059) at −0.90 eV.", "The remaining notes are on the crystal's structure and ground state.", "The crystal's relaxation began in space group R-3m with 14 atoms in the primitive cell, and didn't keep that symmetry.", "The magnetic order is undecided, since the runs disagree on how the lowest states rank.", "Against the structure on which the magnetic orders were first compared, the lowest one's relaxation strains the crystal by up to 5.1% and shifts atoms by up to 0.13 Å."]}, "run_times": {"this_property": ["Our DFT code, r²SCAN single point with density of states (14 atoms, 7×7×7 k-mesh, 13×13×13 k-mesh for the density of states, spin-polarised): 2.6 min on 16 vCPUs (AMD EPYC)."]}}